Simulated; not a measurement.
{"formula": "BaHfF6", "space_group": "Fm-3m", "property": "band gap", "method": {"name": "HSE06, without phonons or spin–orbit coupling, but for the values that name the coupling", "program": "dft"}, "notes": ["The change that spin–orbit coupling makes to the gap is from HSE06 made self-consistent with it."], "values": {"band_gap_eV": 9.11, "gap_type": "direct", "valence_top_at": "Γ", "conduction_bottom_at": "Γ", "least_direct_gap_eV": 9.11, "band_gap_with_spin_orbit_eV": 9.1, "least_direct_gap_with_spin_orbit_eV": 9.1}, "structure": {"cell": {"a": 9.202}, "sites": [["Ba", "4a", 0, 0, 0], ["Hf", "4b", 0.5, 0.5, 0.5], ["F", "24e", 0.2822, 0, 0]], "relaxed_in": "r²SCAN", "starting_structure": "a calculated one from the Open Quantum Materials Database"}, "ground_state": {"method": "r²SCAN", "program": "dft", "energy_above_hull_meV_per_atom": 74, "band_gap_eV": 7.94, "band_gap_with_spin_orbit_eV": 7.93, "magnetic_order": "none"}, "notes_on_the_results": {"notes": ["The remaining notes are on the crystal's structure and ground state.", "The crystal lies 74 meV per atom above another structure of this formula, one built by analogy with a form of BaZrF₆, in space group P2_1/c."], "on_the_method": {"known_error": "In our tests on 19 halides to which it gave over 6 eV, HSE06 was 2 eV narrower than the measured gap on average."}}, "run_times": {"this_property": ["HSE06 single point with band energies (8 atoms, 3×3×3 k-mesh, bands at 3 k-points): 12 s on 16 vCPUs (Intel Xeon).", "HSE06 single point (8 atoms, 3×3×3 k-mesh): 8 s on 16 vCPUs (Intel Xeon).", "HSE06+SOC single point (8 atoms, 3×3×3 k-mesh): 10 s on 16 vCPUs (AMD EPYC).", "Together these used 8.0 vCPU-minutes."]}}